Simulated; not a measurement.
{"formula": "HfOSe", "space_group": "P2_13", "property": "large polarons", "method": {"name": "r²SCAN, by Fröhlich's model and Feynman's solution of it, from the band masses, the Born charges and the vibrations at Γ", "program": "dft", "known_error": "In our tests on six simple semiconductors and halides, the electrons' coupling lay within 20% of the value that follows from measurements in five (listed by Devreese, arXiv:cond-mat/0004497) and was half of it in CuCl (whose measured phonon we took from memory), and holes, edges of d or f bands and compounds of Pb, Bi or Po weren't tested."}, "notes": ["Spin–orbit coupling is left out. Where an edge is made of the levels of Hf or Se, other than s levels, it can change that carrier's mass severalfold, and the other values change with the mass.", "Masses are in electron masses, at the polar phonons' energy from each band edge, and α is the Fröhlich coupling. The model leaves out short-range forces, which can trap a carrier whatever its α.", "Here k is in the reciprocal vectors of the cell that is given.", "The remaining notes are on the crystal's structure and ground state.", "The gap in r²SCAN is typically 20 to 30% too narrow, by our tests.", "With spin–orbit coupling a gap in r²SCAN is usually too narrow, so it needn't be nearer the real one than the gap without."], "values": {"electron_frohlich_coupling": 1.18, "electron_polaron_binding_meV": 56, "electron_polaron_mass_m_e": 1.3, "hole_frohlich_coupling": 1.17, "hole_polaron_binding_meV": 56, "hole_polaron_mass_m_e": 1.4, "mean_longitudinal_polar_phonon_meV": 47}, "structure": {"cell": {"a": 5.806}, "sites": [["Hf", "4a", 0.3269, 0.3269, 0.3269], ["O", "4a", 0.9002, 0.9002, 0.9002], ["Se", "4a", 0.5902, 0.5902, 0.5902]], "relaxed_in": "r²SCAN", "starting_structure": "a calculated one from the Alexandria database"}, "ground_state": {"method": "r²SCAN", "program": "dft", "energy_above_hull_meV_per_atom": 65, "magnetic_order": "none"}, "notes_on_the_results": {"notes": ["ε∞ is 7.56 and ε₀ is 16.9, and 1/ε∞ − 1/ε₀, as a mean over directions, is 0.0730. The longitudinal polar modes that screen most lie between 28 and 72 meV.", "Electrons, at a point near k = (0.37, 0.37, 0.37): the conductivity mass is 1.1, and α uses ⟨√m⟩² = 0.85. Summed over the polar modes, α is 1.18, and with a mean phonon of 47 meV the length √(ħ/2mω) is 9.8 Å. The polaron is bound by 56.3 meV, and its mass is 1.3.", "Holes, at Γ: the conductivity mass is 1.1, and α uses ⟨√m⟩² = 0.84, over 3 bands. Summed over the polar modes, α is 1.17, and with a mean phonon of 47 meV the length √(ħ/2mω) is 9.8 Å. The polaron is bound by 56.0 meV, and its mass is 1.4. By direction and band, the masses run from about 0.23 to 1.8 or more, so one mass stands for them only roughly.", "Each band within 0.12 eV of an edge is calculated out to 0.4 Å⁻¹ from it, and interpolated smoothly between the calculated directions. The conductivity mass is from the carriers' mean squared speed in those bands, by Boltzmann's weights. Their kT is set to two fifths of the phonons' energy, so that a parabolic band's current would be carried at that energy.", "For the coupling and the range of masses, a band is taken as a parabola in each direction, which understates α and the polaron's mass where it flattens further out. Where it doesn't reach the phonons' energy, the parabola is fitted where it comes nearest to that, and is rough. In the coupling, a split-off band counts by its Boltzmann factor at 300 K, or is left out if it's over 0.04 eV away and flat in some direction. A polaron's mass is the conductivity mass times the factor that Feynman's whole solution gives for the ellipsoid that best fits its band."]}, "run_times": {"this_property": ["r²SCAN DFPT Γ-point phonons, permittivity and Born charges with their ground state (12 atoms, 54 k-points, further k-points of its own for the field's response): 50 s on 16 vCPUs (Intel Xeon).", "r²SCAN single point with band energies (12 atoms, 54 k-points, bands at 134 k-points): 31 s on 16 vCPUs (Intel Xeon).", "r²SCAN single point with band energies, 2 runs (12 atoms, 54 k-points): 14 s (bands at 1 k-point) and 36 s (bands at 56 k-points) on 4 vCPUs (Intel Xeon).", "Together these used 25 vCPU-minutes."]}}